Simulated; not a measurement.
{"material": "amorphous C₇₄H₂₆ at 2.630 g/cm³", "nominal_atomic_percent": {"C": 74.0, "H": 26.0}, "how_its_cells_were_made": "Learned potentials (NEPs) cooled 6 melts of about 123 atoms (starting temperature 4000 K) at 8.8 to 140 K/ps, at the stated density. Of several coolings of each, the amorphous one of lowest energy was annealed by the learned potential PET-MAD. The amorphous ones were 6 from NEP89. VASP, in r²SCAN+rVV10 without spin, then relaxed each glass's atoms at 0 K. Springs hindered gas molecules from forming while it was hot. The density is an input. So fast a quench leaves far more dangling bonds than a real film has, and the composition may really crystallise or unmix.", "cell": "Number 4 of 6. One cell's values scatter about the glass's.", "atoms_in_the_cell": {"C": 91, "H": 32}, "structure": {"method": "A learned potential's quench, last relaxed in r²SCAN+rVV10 by our DFT code.", "cubic_cell_side_angstrom": 8.923, "positions_angstrom": {"C": [[1.07, 8.88, 7.33], [7.12, 2.35, 4.73], [3.0, 7.65, 8.32], [3.38, 7.28, 6.88], [1.08, 5.41, 8.84], [6.54, 3.96, 3.05], [4.4, 4.74, 7.61], [1.53, 1.56, 5.58], [1.53, 2.99, 1.22], [3.21, 1.35, 3.53], [7.82, 7.27, 7.09], [1.16, 8.22, 0.66], [3.4, 3.98, 2.45], [0.16, 3.59, 5.79], [4.31, 3.95, 4.72], [1.51, 3.18, 3.77], [7.95, 2.12, 7.35], [7.33, 5.0, 5.19], [0.8, 7.38, 1.79], [5.32, 8.3, 8.3], [8.71, 4.56, 0.02], [4.14, 4.8, 3.45], [7.25, 6.82, 8.42], [7.77, 4.92, 1.16], [0.01, 4.93, 3.42], [6.03, 0.49, 7.57], [0.15, 1.29, 5.27], [2.4, 6.09, 6.62], [1.26, 0.66, 0.59], [4.9, 7.13, 7.12], [2.05, 0.31, 6.21], [4.44, 0.77, 4.1], [5.24, 7.81, 2.73], [3.19, 3.23, 5.27], [0.27, 3.16, 0.28], [4.73, 3.58, 8.37], [2.59, 3.56, 6.41], [1.31, 5.22, 2.68], [2.41, 2.21, 4.45], [1.64, 7.59, 3.07], [6.42, 4.9, 0.6], [3.74, 2.83, 8.87], [2.88, 1.04, 2.2], [3.89, 8.78, 8.83], [8.31, 6.02, 4.28], [3.07, 8.38, 5.86], [1.48, 7.74, 8.22], [3.86, 0.46, 1.35], [0.41, 6.36, 5.32], [1.71, 6.14, 5.19], [7.92, 4.28, 2.46], [8.28, 4.8, 6.41], [7.42, 8.57, 4.49], [8.43, 8.64, 6.94], [2.49, 3.4, 0.18], [5.43, 5.6, 1.52], [0.54, 3.86, 4.38], [5.6, 7.08, 1.58], [7.72, 7.29, 3.53], [6.61, 5.54, 8.17], [2.95, 4.77, 7.21], [7.52, 0.71, 7.78], [1.29, 2.87, 6.56], [2.1, 6.23, 3.72], [7.47, 8.35, 1.09], [3.57, 6.14, 3.65], [5.53, 5.04, 2.91], [8.87, 6.24, 6.68], [1.14, 6.38, 7.62], [6.08, 3.42, 8.92], [0.53, 2.37, 7.87], [1.92, 3.84, 2.52], [3.9, 8.42, 4.64], [8.56, 8.89, 5.41], [6.32, 7.66, 0.39], [2.21, 4.55, 8.49], [1.54, 1.53, 1.71], [6.93, 0.92, 3.74], [7.71, 4.53, 7.72], [7.01, 3.25, 7.72], [4.3, 7.33, 3.78], [6.92, 3.65, 4.42], [5.29, 5.75, 7.52], [1.14, 1.11, 8.23], [5.17, 1.04, 1.81], [8.17, 2.3, 5.79], [8.21, 7.55, 2.11], [1.35, 6.01, 1.38], [5.3, 1.29, 6.81], [5.54, 0.42, 3.09], [7.83, 0.5, 0.35]], "H": [[3.58, 4.43, 1.5], [8.32, 1.27, 0.88], [5.0, 3.18, 4.4], [0.43, 8.19, 5.18], [4.83, 1.41, 4.87], [2.54, 8.05, 2.73], [4.24, 1.19, 6.71], [6.21, 3.05, 2.57], [7.63, 1.14, 2.93], [8.11, 6.61, 0.11], [6.15, 2.64, 0.73], [8.34, 2.67, 0.72], [0.78, 1.43, 2.5], [3.64, 0.69, 8.18], [4.43, 5.46, 1.09], [5.73, 2.07, 6.21], [2.43, 6.23, 1.34], [3.87, 3.01, 2.43], [8.34, 3.28, 2.33], [6.35, 3.35, 6.87], [5.9, 5.82, 3.57], [1.17, 8.29, 3.75], [5.94, 0.91, 1.06], [4.8, 4.53, 5.49], [6.54, 8.25, 5.06], [5.4, 7.45, 6.22], [6.41, 5.51, 5.48], [3.24, 6.76, 8.9], [4.01, 2.01, 0.54], [7.04, 7.24, 6.35], [5.05, 2.1, 1.96], [6.7, 7.02, 3.35]]}}, "density": {"method": "It's an input.", "g_per_cm3": 2.63}, "pressure": {"method": "The static pressure at that density, in r²SCAN+rVV10 by our DFT code.", "known_error": "It was within 1.5 GPa of VASP's in 19 films. It depends on the quench, and isn't a prediction of a deposited film's stress.", "caution": "Some of these results are doubtful; see the notes after them.", "gpa": 12.7, "notes_on_the_results": {"caution": ["At this density the quenched network is strongly compressed, so the values below aren't those of a film that is free of stress."]}}, "thermal_conductivity": {"method": "Calculated by the harmonic theory of Allen and Feldman, in r²SCAN+rVV10 without spin, by our plane-wave PAW DFT code. That relaxed the cell's atoms again at its volume, to 0.003 eV/Å, and found its force constants by perturbation theory, at 500 eV and the k-point (¼, ¼, ¼). They were interpolated to 4×4×4 wavevectors. The long-ranged forces of the Born charges are left out in this cell, where the filled and empty levels at that k-point, which may be a defect's, lie within 0.5 eV, and the levels there are smeared by 0.05 eV. A mode's diffusivity sums its couplings to the others by the heat flux, and we gave that sum's delta function a Gaussian's standard deviation of 2.8 meV, which is four spacings of the lower half of the modes. The modes have Bose–Einstein statistics, and the structure is frozen at every temperature. Anharmonicity, the long free paths of sound waves, any electrons' heat and a film's interfaces are left out.", "known_error": "It failed its check, and can read far too low. For 17 films of silicon nitride, silicon and carbon at room temperature, it gave a median 0.7 of the measured value, and 0.4 to 1.0 for eight in ten. It told them apart no better than one constant does. Hydrogenated silicon came out at a third of the measured value, and a bulk diamond-like carbon at under a tenth. Three carbon films read 0.8 to 1.5 at room temperature, and 0.4 to 0.9 at 100 K.", "cautions": ["Some of these results are doubtful; see the notes after them."], "at_300_k_w_per_m_k": 1.69, "along_x_y_and_z_at_300_k_w_per_m_k": [1.68, 1.62, 1.77], "by_temperature_w_per_m_k": {"100 K": 0.411, "150 K": 0.764, "200 K": 1.11, "250 K": 1.42, "300 K": 1.69, "400 K": 2.1, "500 K": 2.37, "600 K": 2.56}, "notes_on_the_results": {"cautions": ["In this cell, halving or doubling the Gaussian changes the value at 300 K by 13%.", "In this cell, halving or doubling the Gaussian changes the value at 100 K by 40%."]}}, "run_times": ["r²SCAN+rVV10 relaxation, perturbation theory and Allen–Feldman sums in our DFT code (123 atoms): 396 s on 16 vCPUs (AMD EPYC)."]}